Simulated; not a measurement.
{"formula": "CdSnO3", "space_group": "Pnma", "property": "band gap", "method": {"name": "HSE06, without phonons or spin–orbit coupling, but for the values that name the coupling", "program": "dft", "known_error": "In our tests on 31 oxides and halides of Zn, Cd, Ga, In, Ge, Sn or Sb, HSE06's gap was nearly always narrower than the measured one, by 0.55 eV on average."}, "notes": ["The change that spin–orbit coupling makes to the gap is from HSE06 made self-consistent with it.", "The remaining notes are on the crystal's structure and ground state.", "A real form can lie above another if it is made at high pressure or temperature. DFT can also misrank two forms, as r²SCAN puts rutile above anatase, and hcp Co above bcc."], "values": {"band_gap_eV": 2.57, "gap_type": "direct", "valence_top_at": "Γ", "conduction_bottom_at": "Γ", "least_direct_gap_eV": 2.57, "band_gap_with_spin_orbit_eV": 2.57, "least_direct_gap_with_spin_orbit_eV": 2.57}, "measured": ["The measured optical gap is 3 eV, at an unstated temperature, taken here to be of the form with space group Pnma (quoted by Ozisik et al., Ferroelectrics, 2016).", "A measured optical gap includes the effect of vibrations, which usually narrow it, by as much as 1 eV in the widest gaps. The exciton's binding lowers it too, and only some calculations include that. It can lie above a calculated one where the gap is indirect or forbidden, or where it is read from a Tauc plot, which depends on the kind of transition that is assumed.", "Measured: band gap 3.0 eV (powder).", "Measured: optical gap 3.0 eV (at an unstated temperature)."], "structure": {"cell": {"a": 5.6, "b": 7.904, "c": 5.476}, "sites": [["Cd", "4c", 0.0462, 0.25, 0.4883], ["Sn", "4a", 0, 0, 0], ["O", "4c", 0.4497, 0.25, 0.6124], ["O", "8d", 0.1976, 0.5602, 0.6942]], "relaxed_in": "r²SCAN", "starting_structure": "a calculated one from the Materials Project"}, "ground_state": {"method": "r²SCAN", "program": "dft", "energy_above_hull_meV_per_atom": 9, "band_gap_eV": 1.62, "band_gap_with_spin_orbit_eV": 1.62, "magnetic_order": "none"}, "notes_on_the_results": {"notes": ["The remaining notes are on the crystal's structure and ground state.", "Another structure of this formula, one from the Materials Project in space group R-3, lies 8 meV per atom below the crystal."]}, "run_times": {"this_property": ["HSE06 single point with band energies (20 atoms, 54 k-points, bands at 6 k-points): 41 s on 16 vCPUs (AMD EPYC).", "HSE06 single point (20 atoms, 3×3×3 k-mesh): 9 s on 16 vCPUs (AMD EPYC).", "HSE06+SOC single point (20 atoms, 3×3×3 k-mesh): 1.8 min on 16 vCPUs (Intel Xeon 6975P-C).", "Together these used 43 vCPU-minutes."]}}